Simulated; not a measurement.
{"formula": "SrSe3", "space_group": "P-42_1m", "property": "electronic permittivity and Born charges", "method": {"name": "HSE06 perturbation theory, with the ions held, on the structure from r²SCAN+rVV10", "program": "dft", "known_error": "In our tests of HSE06 on 19 crystals without moments, the electronic permittivity was typically 2% from the measured one, and at worst 35% too low."}, "notes": ["The indices and the reflectance, at normal incidence, hold well below the gap and above the vibrations, and the polarisability is by Clausius and Mossotti's relation. A single permittivity is a mean over directions, and the single index and the reflectance follow from the mean electronic permittivity. The principal indices are listed lowest first, and the birefringence is their spread.", "Tensors have x along a and y in the plane of a and b, and a Born tensor is that of the atom at its site's listed position, with a row for each direction of the field. An element's sites are numbered in the structure's order.", "The structure's stability wasn't tested in HSE06.", "The remaining notes are on the crystal's structure and ground state.", "The gap in r²SCAN+rVV10 is typically 20 to 30% too narrow, by our tests."], "caution": "Some of these results are doubtful; see the notes after them.", "values": {"electronic_permittivity": 7.48, "refractive_index": 2.73, "principal_refractive_indices": [2.703, 2.75, 2.75], "birefringence": 0.047, "reflectance_below_the_gap": 0.216, "electronic_polarisability_Å3_per_formula_unit": 16.7, "electronic_permittivity_tensor": [[7.56, 0, 0], [0, 7.56, 0], [0, 0, 7.3]], "born_charges_e": [{"site": "Sr", "mean": 2.93, "tensor": [[3.03, 0.6, 0], [-0.6, 3.03, 0], [0, 0, 2.74]]}, {"site": "Se1", "mean": 0.04, "tensor": [[-0.58, 1.25, 0], [1.25, -0.58, 0], [0, 0, 1.27]]}, {"site": "Se2", "mean": -1.49, "tensor": [[-1.23, 0.34, 0.15], [0.34, -1.23, 0.15], [0.03, 0.03, -2.0]]}]}, "structure": {"cell": {"a": 7.146, "c": 4.016}, "sites": [["Sr", "2a", 0, 0, 0], ["Se", "2c", 0, 0.5, 0.1587], ["Se", "4e", 0.1972, 0.6972, 0.4877]], "relaxed_in": "r²SCAN+rVV10", "starting_structure": "a calculated one from the Alexandria database"}, "ground_state": {"method": "r²SCAN+rVV10", "program": "dft", "energy_above_hull_meV_per_atom": 32, "magnetic_order": "none"}, "notes_on_the_results": {"notes": ["Where the gap without exact exchange is narrow or closed, as it is here, HSE06's electronic permittivity can be far off.", "The remaining notes are on the crystal's structure and ground state.", "Learned potentials relaxed some other structures of this formula and put them higher, and DFT didn't calculate them, so one may still be lower."]}, "run_times": {"this_property": ["HSE06 single point (8 atoms, 54 k-points): 22 s on 16 vCPUs (Intel Xeon).", "HSE06 DFPT permittivity and Born charges with their ground state (8 atoms, 54 k-points, further k-points of its own for the field's response): 3.5 min on 32 vCPUs (Intel Xeon).", "Together these used 1.9 vCPU-hours."]}}